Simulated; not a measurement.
{"material": "amorphous In₆₁Si₂₈Sn₁₁ oxide", "nominal_atomic_percent": {"In": 22.63, "O": 62.89, "Si": 10.39, "Sn": 4.08}, "how_its_cells_were_made": "The learned potential PET-MAD-S 1.6 cooled 6 melts of about 98 atoms (starting temperature 3300 to 4000 K) at 72 to 88 K/ps, with its pressure corrected to DFT's, to 45% of their starting temperature, and then to 300 K in a few ps. VASP, in r²SCAN+rVV10 without spin, then relaxed each glass's atoms and volume at 0 K. Springs kept the hot anions from pairing. So fast a quench leaves more disorder than a real glass has, and the composition may really crystallise or unmix.", "cells": 6, "density": {"method": "The volume that VASP's r²SCAN+rVV10 gave after the learned potential's quench.", "known_error": "It was 4% from the measured density (root mean square) in 45 oxide glasses and dense films.", "g_per_cm3": 5.55}, "thermal_conductivity": {"method": "Calculated by the harmonic theory of Allen and Feldman, in r²SCAN+rVV10 without spin, by our plane-wave PAW DFT code. That relaxed each cell's atoms again at its volume, to 0.003 eV/Å, and found its force constants by perturbation theory, at 500 eV and Γ. They were interpolated to 4×4×4 wavevectors, with the long-ranged forces of the Born charges. A mode's diffusivity sums its couplings to the others by the heat flux, and we gave that sum's delta function a Gaussian's standard deviation of 1.2 meV, which is four spacings of the lower half of the modes. The modes have Bose–Einstein statistics, and the structure is frozen at every temperature. Anharmonicity, the long free paths of sound waves, any electrons' heat and a film's interfaces are left out.", "known_error": "It usually reads low, and it failed its check on films. For about 55 bulk oxide glasses at room temperature, it gave a median 0.8 of the measured value, and 0.65 to 1.1 for eight in ten. About a quarter of those were measured as diffusivities, which we multiplied by our own heat capacities. For 19 oxide and nitride films the median was 0.8 too, but that range was 0.5 to 1.6, and it predicted the changes between one laboratory's films no better than assuming none. In–Zn and In–Ga–Zn oxides read 0.45 to 0.75, and no oxide of Hf or Zr could be checked. Other temperatures are nearly unchecked, and the cold values can be much lower still, as Si₃N₄'s was at 100 K.", "numerical_tests": "In tests on three to fourteen oxide cells each, other k-points, a higher cutoff or HSE06 moved the value at 300 K by under 2%. Twice the atoms moved Al₂O₃'s by 2%, and SiO₂'s by −1 ± 8%. VASP's force constants, with our own sum, agreed within 3% in two cells.", "at_300_k_w_per_m_k": 0.633, "its_standard_error_over_the_cells": 0.009, "by_cell_at_300_k_w_per_m_k": {"1": 0.662, "2": 0.627, "3": 0.623, "4": 0.619, "5": 0.661, "6": 0.606}, "thermal_diffusivity_at_300_k_mm2_per_s": 0.277, "by_temperature_w_per_m_k": {"100 K": 0.374, "150 K": 0.481, "200 K": 0.551, "250 K": 0.599, "300 K": 0.633, "400 K": 0.676, "500 K": 0.7, "600 K": 0.715}}, "minimum_thermal_conductivity": {"method": "Cahill and Pohl's formula, for comparison, with the speeds of sound from Voigt's averages of VASP's r²SCAN+rVV10 elastic constants. For those a learned potential proposed how the ions follow a strain.", "known_error": "For about 75 oxides and nitrides, the value at 300 K was a median 1.0 times the measured one, and 0.7 to 1.6 for eight in ten. Such cells' Young's moduli average about a fifth under the measured ones, so the speeds are probably a tenth low.", "longitudinal_and_transverse_speeds_km_per_s": [4.99, 2.55], "at_300_k_w_per_m_k": 0.91, "at_high_temperature_w_per_m_k": 1.0}, "thermodynamics": {"method": "Our harmonic sums over the same r²SCAN+rVV10 modes of our DFT code, at constant volume.", "known_error": "They weren't checked against measurements. They leave out anharmonicity, expansion, the glass transition and the configurational entropy.", "heat_capacity_j_per_g_k": {"100 K": 0.179, "150 K": 0.261, "200 K": 0.326, "250 K": 0.375, "300 K": 0.413, "400 K": 0.464, "500 K": 0.495, "600 K": 0.515}, "vibrational_entropy_at_300_k_j_per_k_and_mole_of_atoms": 19.6, "zero_point_energy_mev_per_atom": 74.7}, "vibrations": {"method": "Our sums over the same harmonic r²SCAN+rVV10 modes and Allen–Feldman diffusivities of our DFT code, with the cells pooled. A participation ratio is 1 where all atoms share a mode's energy equally.", "known_error": "They weren't checked against measurements. In four cells of various glasses, VASP's wavenumbers agreed within about 5 cm⁻¹ (root mean square). So small a cell describes the lowest band poorly, and overstates a localised mode's participation ratio.", "columns": ["per cent of the modes", "their mean diffusivity in mm²/s", "per cent of the conductivity at 300 K", "their mean participation ratio at Γ", "per cent of the infrared intensity at Γ, by the Born charges of every cell"], "by_wavenumber_per_cm": {"0 to 100": [10.0, 0.522, 25.9, 0.23, 1.3], "100 to 200": [19.1, 0.372, 34.1, 0.33, 5.9], "200 to 300": [15.3, 0.24, 16.4, 0.38, 9.5], "300 to 400": [11.4, 0.169, 7.7, 0.28, 9.7], "400 to 500": [11.9, 0.183, 7.4, 0.27, 14.7], "500 to 600": [10.8, 0.171, 5.4, 0.24, 13.1], "600 to 700": [6.6, 0.099, 1.6, 0.11, 7.4], "700 to 800": [2.8, 0.037, 0.2, 0.05, 4.3], "800 to 900": [4.6, 0.072, 0.5, 0.08, 11.3], "900 to 1000": [4.7, 0.123, 0.7, 0.1, 14.0], "1000 to 1100": [2.3, 0.088, 0.2, 0.05, 7.3], "1100 to 1200": [0.3, 0.091, 0.0, 0.03, 1.5]}}, "dielectric_response": {"method": "Perturbation theory in r²SCAN+rVV10 by our DFT code, on a shifted 2×2×2 mesh, with the ions' part from the harmonic modes at Γ. One soft mode can dominate that part in a cell, so these are medians over every cell.", "known_error": "These weren't themselves checked against measurements. In 356 oxide cells both constants were a median 2% above those of a method in VASP, whose static constant erred by about 25% against measured oxides. That one was 1.6 to 1.8 times too high for five of nine films with much La or Zr, and only 0.4 to 0.6 of the four highest measured constants, those of Nb₂O₅, SrTa₂O₆, LaLuO₃ and a bismuth borate.", "electronic_dielectric_constant": 3.67, "static_dielectric_constant": 12.6, "mean_born_charges_e": {"In": 3.25, "O": -1.97, "Si": 3.27, "Sn": 3.9}}, "run_times": ["r²SCAN+rVV10 relaxation, perturbation theory with a field and Allen–Feldman sums in our DFT code, 6 runs (97 to 100 atoms): 482 to 631 s each on 16 vCPUs (AMD EPYC)."]}